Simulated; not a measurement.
{"material": "Mo₃Si on diamond(110)", "family": "contacts to diamond", "design": {"semiconductor": "diamond", "face": "(110)", "contact": "Mo3Si", "termination": null}, "name": "Mo₃Si on diamond(110)", "semiconductor": "diamond", "semiconductor_face": "(110)", "contact": "Mo3Si", "contact_structure": "A15", "contact_space_group": "Pm-3n", "spin": "none, so any magnetic order is left out", "terminating_element": null, "segregated_element": null, "method": "Periodic cells of alternating semiconductor and contact, each with two interfaces and its own orientation of the contact, which takes the strain. The learned potential PET-MAD chose each cell's endings and arrangement. Our DFT code then relaxed all but the semiconductor's middle in r²SCAN (PAW, 480 eV). A barrier joins r²SCAN's Fermi level to the bulk's HSE06 band edges through the electrostatic potential in that middle, with spin–orbit coupling in the valence edge. It and the interface energy are means of the cell's two interfaces. The interface energy is against the bulk semiconductor and the strained contact, whose strain energy is the learned potential's, at the chemical potentials given, which are in the middle of any range that is left free, and against the pure element for any added atoms. That with no reservoir has each cell at the potentials that favour it least, of those that the two crystals allow. A relaxation has settled once its forces are under 0.12 eV/Å and the next step promises under 0.03 eV, or once they are under 0.35 eV/Å and two steps have gained under 0.03 eV.", "check_against_measurements": {"summary": "This method failed its comparison with measurements on such contacts. Against published hole barriers of 38 contacts on bare or terminated diamond, it was 0.62 eV off (root mean square), and 0.31 eV too high on average. The difference between two contacts or terminations was 0.66 eV off, which ties with the 0.67 eV of predicting none. Compounds and interface energies are unchecked. That comparison came before terminated faces were made to keep their order, and a rerun of most of those cases was no better. The calculated gap is 5.30 eV, against a measured 5.47 (as quoted by Baumann and Nemanich, Journal of Applied Physics 83, 2072, 1998). So these values are this method's, and aren't known to be a real contact's.", "properties": {}}, "notes": ["with one cell, the barrier is that of the arrangement found, and another search could give a different one", "every interface is clean and at 0 K; the search lets the outer 3 to 4 Å of each crystal mix, which for a reactive metal can take up most or all of the contact, as that may be only 11 Å thick", "the search is short and can miss the lowest arrangement, and the barriers have no image lowering or band bending", "the k-mesh is shifted to leave out the zone's centre, so states at a band's very edge aren't sampled; a negative barrier means that the Fermi level lies in the band, and its size is rough", "VASP supplied the band edges' small steps from the k-mesh to the true extrema, and the spin–orbit shift"], "electron_barrier_eV": 4.36, "hole_barrier_eV": 0.93, "hse06_band_gap_eV": 5.3, "interface_energy_J_per_m2": 4.2, "interface_energy_with_no_reservoir_J_per_m2": 4.3, "values_are": "means over the cells", "cells_without_a_result": 0, "barrier_standard_error_eV": 0.14, "barrier_standard_error_is": "from the 0.14 eV by which such a contact's cells usually scatter", "chemical_potentials_against_the_elements_eV": {"C": 0.0, "Mo": -0.22, "Si": -0.66}, "cells": [{"contact_face": "(110)", "contact_strains_percent": [3.1, 3.1], "area_angstrom2": 35.9, "formula": "C104Mo26Si8", "electron_barrier_eV": 4.36, "hole_barrier_eV": 0.93, "interface_energy_J_per_m2": 4.2, "k_mesh": [6, 4, 1], "largest_force_eV_per_angstrom": 0.203, "relaxation_settled": true, "thickest_mixed_layer_angstrom": 0.0, "contact_atoms": 34, "contact_atoms_over_3.6_angstrom_from_the_semiconductors": 22, "structure_from_the_learned_potential": {"lattice_angstrom": [[5.035, 0.0, 0.0], [0.0, 7.121, 0.0], [-2.527, 3.58, 31.285]], "species": ["Mo", "Mo", "Si", "Si", "Mo", "Mo", "Mo", "Mo", "C", "C", "C", "C", "C", "C", "C", "C", "C", "C", "C", "C", "C", "C", "C", "C", "C", "C", "C", "C", "C", "C", "C", "C", "C", "C", "C", "C", "C", "C", "C", "C", "C", "C", "C", "C", "C", "C", "C", "C", "C", "C", "C", "C", "C", "C", "C", "C", "C", "C", "C", "C", "C", "C", "C", "C", "C", "C", "C", "C", "C", "C", "C", "C", "C", "C", "C", "C", "C", "C", "C", "C", "C", "C", "C", "C", "C", "C", "C", "C", "C", "C", "C", "C", "C", "C", "C", "C", "C", "C", "C", "C", "C", "C", "C", "C", "C", "C", "C", "C", "C", "C", "C", "C", "Mo", "Mo", "Mo", "Mo", "Si", "Si", "Mo", "Mo", "Mo", "Mo", "Mo", "Mo", "Si", "Si", "Mo", "Mo", "Mo", "Mo", "Mo", "Mo", "Si", "Si", "Mo", "Mo", "Mo", "Mo"], "cartesian_positions_angstrom": [[-0.003, 4.384, -10.853], [2.516, 2.484, -10.76], [-0.001, 1.567, -9.945], [2.516, 5.36, -9.943], [5.037, 6.08, -8.885], [2.528, 0.684, -8.701], [1.26, 3.502, -8.516], [3.787, 3.508, -8.516], [2.518, 6.225, -6.967], [1.257, 5.352, -6.947], [3.783, 5.354, -6.949], [1.311, 1.786, -6.945], [3.727, 1.787, -6.945], [0.002, 2.617, -6.901], [2.519, 2.684, -6.83], [0.003, 6.17, -6.829], [1.27, 0.872, -5.694], [-0.002, 0.013, -5.687], [2.518, 7.106, -5.686], [3.764, 0.874, -5.692], [3.781, 4.434, -5.662], [1.261, 4.427, -5.662], [0.001, 3.543, -5.653], [2.523, 3.577, -5.622], [1.261, 1.773, -4.412], [3.782, 5.348, -4.411], [2.516, 6.226, -4.411], [1.253, 5.344, -4.414], [3.774, 1.774, -4.411], [0.001, 6.24, -4.402], [0.001, 2.661, -4.397], [2.517, 2.667, -4.385], [0.0, 0.0, -3.147], [3.777, 4.451, -3.147], [0.0, 3.561, -3.147], [3.777, 0.89, -3.147], [2.518, 0.0, -3.147], [1.259, 4.451, -3.147], [2.518, 3.561, -3.147], [1.259, 0.89, -3.147], [1.259, 1.78, -1.888], [0.0, 6.231, -1.888], [1.259, 5.341, -1.888], [0.0, 2.67, -1.888], [3.777, 1.78, -1.888], [2.518, 6.231, -1.888], [3.777, 5.341, -1.888], [2.518, 2.67, -1.888], [2.518, 3.561, -0.629], [1.259, 0.89, -0.629], [2.518, 0.0, -0.629], [1.259, 4.451, -0.629], [0.0, 3.561, -0.629], [3.777, 0.89, -0.629], [0.0, 0.0, -0.629], [3.777, 4.451, -0.629], [3.777, 5.341, 0.629], [2.518, 2.67, 0.629], [3.777, 1.78, 0.629], [2.518, 6.231, 0.629], [1.259, 5.341, 0.629], [0.0, 2.67, 0.629], [1.259, 1.78, 0.629], [0.0, 6.231, 0.629], [0.0, 0.0, 1.888], [3.777, 4.451, 1.888], [0.0, 3.561, 1.888], [3.777, 0.89, 1.888], [2.518, 0.0, 1.888], [1.259, 4.451, 1.888], [2.518, 3.561, 1.888], [1.259, 0.89, 1.888], [1.259, 1.78, 3.147], [0.0, 6.231, 3.147], [1.259, 5.341, 3.147], [0.0, 2.67, 3.147], [3.777, 1.78, 3.147], [2.518, 6.231, 3.147], [3.777, 5.341, 3.147], [2.518, 2.67, 3.147], [5.042, -0.003, 4.404], [2.522, -0.001, 4.394], [0.003, 3.565, 4.403], [1.265, 4.449, 4.407], [3.78, 4.455, 4.413], [3.782, 0.887, 4.4], [2.524, 3.56, 4.411], [1.263, 0.893, 4.41], [0.003, 6.218, 5.659], [2.518, 6.226, 5.639], [5.041, 2.681, 5.661], [3.786, 1.786, 5.663], [1.265, 5.332, 5.671], [1.257, 1.785, 5.679], [3.775, 5.334, 5.679], [2.52, 2.666, 5.674], [2.517, 0.018, 6.872], [5.036, 7.109, 6.912], [1.258, 0.874, 6.928], [3.777, 0.875, 6.917], [0.006, 3.577, 6.945], [2.519, 3.554, 6.944], [1.272, 4.44, 6.953], [3.772, 4.434, 6.958], [2.511, 6.252, 8.086], [-0.002, 2.61, 8.088], [-0.006, 6.179, 8.157], [1.306, 5.352, 8.205], [3.717, 5.353, 8.205], [3.779, 1.795, 8.207], [2.518, 2.668, 8.224], [1.255, 1.8, 8.211], [1.248, 7.082, 9.769], [3.776, 7.084, 9.768], [2.521, 4.262, 9.957], [-0.009, 2.544, 10.15], [2.509, 1.814, 11.196], [-0.007, 5.147, 11.202], [2.508, 6.061, 12.017], [-0.01, 0.839, 12.108], [3.766, 3.453, 12.87], [1.245, 3.454, 12.871], [2.508, 0.745, 13.716], [-0.009, 6.135, 13.734], [2.509, 5.218, 14.57], [-0.008, 1.695, 14.594], [2.508, 2.56, 15.409], [-0.009, 4.33, 15.42], [3.764, 7.003, 16.27], [1.247, 7.004, 16.27], [2.508, 4.33, 17.12], [-0.01, 2.561, 17.131], [2.508, 1.698, 17.944], [-0.009, 5.219, 17.968], [2.507, 6.138, 18.805], [-0.01, 0.747, 18.823], [3.761, 3.457, 19.668], [1.247, 3.456, 19.668]]}, "structure_relaxed_in_r2scan": {"lattice_angstrom": [[5.035, 0.0, 0.0], [0.0, 7.121, 0.0], [-2.518, 3.552, 31.226]], "species": ["Mo", "Mo", "Si", "Si", "Mo", "Mo", "Mo", "Mo", "C", "C", "C", "C", "C", "C", "C", "C", "C", "C", "C", "C", "C", "C", "C", "C", "C", "C", "C", "C", "C", "C", "C", "C", "C", "C", "C", "C", "C", "C", "C", "C", "C", "C", "C", "C", "C", "C", "C", "C", "C", "C", "C", "C", "C", "C", "C", "C", "C", "C", "C", "C", "C", "C", "C", "C", "C", "C", "C", "C", "C", "C", "C", "C", "C", "C", "C", "C", "C", "C", "C", "C", "C", "C", "C", "C", "C", "C", "C", "C", "C", "C", "C", "C", "C", "C", "C", "C", "C", "C", "C", "C", "C", "C", "C", "C", "C", "C", "C", "C", "C", "C", "C", "C", "Mo", "Mo", "Mo", "Mo", "Si", "Si", "Mo", "Mo", "Mo", "Mo", "Mo", "Mo", "Si", "Si", "Mo", "Mo", "Mo", "Mo", "Mo", "Mo", "Si", "Si", "Mo", "Mo", "Mo", "Mo"], "cartesian_positions_angstrom": [[-0.003, 4.451, -10.82], [2.517, 2.533, -10.757], [-0.004, 1.588, -9.93], [2.512, 5.381, -9.917], [5.026, 6.133, -8.909], [2.529, 0.702, -8.749], [1.23, 3.533, -8.509], [3.808, 3.54, -8.508], [2.518, 6.239, -6.942], [1.264, 5.37, -6.954], [3.773, 5.37, -6.954], [1.31, 1.785, -6.932], [3.726, 1.782, -6.932], [-0.0, 2.615, -6.9], [2.518, 2.685, -6.828], [0.001, 6.192, -6.839], [1.269, 0.88, -5.682], [0.0, 0.021, -5.685], [2.517, 7.116, -5.679], [3.766, 0.879, -5.681], [3.782, 4.441, -5.669], [1.255, 4.44, -5.669], [0.0, 3.547, -5.664], [2.519, 3.588, -5.638], [1.26, 1.781, -4.411], [3.782, 5.348, -4.413], [2.518, 6.229, -4.411], [1.254, 5.347, -4.413], [3.776, 1.78, -4.411], [0.0, 6.236, -4.405], [0.0, 2.666, -4.401], [2.518, 2.674, -4.393], [0.0, 0.0, -3.147], [3.777, 4.451, -3.147], [0.0, 3.561, -3.147], [3.777, 0.89, -3.147], [2.518, 0.0, -3.147], [1.259, 4.451, -3.147], [2.518, 3.561, -3.147], [1.259, 0.89, -3.147], [1.259, 1.78, -1.888], [0.0, 6.231, -1.888], [1.259, 5.341, -1.888], [0.0, 2.67, -1.888], [3.777, 1.78, -1.888], [2.518, 6.231, -1.888], [3.777, 5.341, -1.888], [2.518, 2.67, -1.888], [2.518, 3.561, -0.629], [1.259, 0.89, -0.629], [2.518, 0.0, -0.629], [1.259, 4.451, -0.629], [0.0, 3.561, -0.629], [3.777, 0.89, -0.629], [0.0, 0.0, -0.629], [3.777, 4.451, -0.629], [3.777, 5.341, 0.629], [2.518, 2.67, 0.629], [3.777, 1.78, 0.629], [2.518, 6.231, 0.629], [1.259, 5.341, 0.629], [0.0, 2.67, 0.629], [1.259, 1.78, 0.629], [0.0, 6.231, 0.629], [0.0, 0.0, 1.888], [3.777, 4.451, 1.888], [0.0, 3.561, 1.888], [3.777, 0.89, 1.888], [2.518, 0.0, 1.888], [1.259, 4.451, 1.888], [2.518, 3.561, 1.888], [1.259, 0.89, 1.888], [1.259, 1.78, 3.147], [0.0, 6.231, 3.147], [1.259, 5.341, 3.147], [0.0, 2.67, 3.147], [3.777, 1.78, 3.147], [2.518, 6.231, 3.147], [3.777, 5.341, 3.147], [2.518, 2.67, 3.147], [5.036, 0.002, 4.401], [2.517, 0.002, 4.398], [0.0, 3.564, 4.406], [1.259, 4.452, 4.41], [3.777, 4.452, 4.41], [3.777, 0.892, 4.409], [2.517, 3.563, 4.406], [1.259, 0.893, 4.41], [-0.001, 6.23, 5.656], [2.518, 6.238, 5.648], [5.034, 2.68, 5.664], [3.78, 1.791, 5.673], [1.26, 5.345, 5.67], [1.253, 1.792, 5.674], [3.774, 5.344, 5.672], [2.517, 2.673, 5.67], [2.518, 0.025, 6.897], [5.035, 7.106, 6.923], [1.254, 0.878, 6.926], [3.782, 0.878, 6.925], [0.001, 3.579, 6.947], [2.517, 3.554, 6.942], [1.269, 4.439, 6.938], [3.767, 4.437, 6.939], [2.518, 6.242, 8.087], [0.001, 2.627, 8.099], [-0.001, 6.172, 8.158], [1.31, 5.342, 8.189], [3.725, 5.34, 8.19], [3.772, 1.806, 8.212], [2.518, 2.675, 8.203], [1.263, 1.805, 8.212], [1.23, 7.088, 9.767], [3.808, 7.095, 9.767], [2.526, 4.257, 10.008], [-0.008, 2.566, 10.167], [2.512, 1.814, 11.176], [-0.004, 5.142, 11.188], [2.516, 6.087, 12.016], [-0.004, 0.883, 12.079], [3.772, 3.477, 12.862], [1.255, 3.479, 12.862], [2.514, 0.778, 13.691], [-0.004, 6.162, 13.697], [2.514, 5.257, 14.548], [-0.004, 1.708, 14.577], [2.514, 2.591, 15.379], [-0.004, 4.37, 15.404], [3.773, 7.04, 16.243], [1.255, 7.039, 16.242], [2.514, 4.37, 17.081], [-0.004, 2.591, 17.106], [2.513, 1.707, 17.908], [-0.004, 5.257, 17.937], [2.514, 6.161, 18.788], [-0.004, 0.777, 18.794], [3.772, 3.477, 19.623], [1.254, 3.476, 19.624]]}}], "notes_on_the_results": {"notes": ["the search could add or remove atoms at the chemical potentials given, as if from a reservoir, and the interface energy includes what that gained; had the two crystals been their only source, with pure elements left over, the same cells would give 4.30 J/m², or less if those elements reacted in turn"]}, "run_times": ["structure search with the learned potential PET-MAD (138 atoms): 987 s on 16 vCPUs (AMD EPYC).", "r²SCAN relaxation in our DFT code (138 atoms): 272 s on 16 vCPUs (AMD EPYC).", "r²SCAN single point in our DFT code (138 atoms): 235 s on 16 vCPUs (AMD EPYC)."]}